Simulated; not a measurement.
{"series": "SiH2OCH(CH3)2*, on the clean faces of conductors", "what_changes": "the face", "about": "These values are gathered from the members' own records, and the series may have further members that aren't given here. A pair of members is compared in the methods that have both. The methods disagree on it if two put it in opposite orders, each by more than any stated margin, and it's otherwise too close to tell if one is within that margin. Signs are counted likewise. A percentage is null where the mean size is within the margin. Agreement between methods doesn't show that they're right.", "quantities": [{"quantity": "the energy of 3 CH4(g) + H2O(g) + SiH4(g) → SiH2OCH(CH3)2* + 4.5 H2(g), in eV", "methods_and_checks": ["Plane-wave PAW DFT. rev-vdW-DF2 made the structures and vibrations, from starts that learned potentials proposed, and r²SCAN+rVV10, optB88-vdW and RPBE are single points on those structures. optB88-vdW is close kin to rev-vdW-DF2, so their agreement shows little, and RPBE has no dispersion, so it binds large fragments too weakly. A star marks what is adsorbed. Each fragment is alone in its cell on a clean face, where a film that grows is crowded and rough. Energies are electronic, with no zero-point energy unless they say so. Against 9 binding energies of H, O and small molecules on Ru, Rh and Ir, derived from measurements, the mean absolute error was 0.33 eV (29% of the mean size) in rev-vdW-DF2, 0.49 (43%) in r²SCAN+rVV10, 0.33 (29%) in optB88-vdW and 0.29 (25%) in RPBE. In rev-vdW-DF2, all of them were too strong. RPBE's error is mostly that of NH₃ and two alkanes, which it binds too weakly or not at all. In rev-vdW-DF2, 7 differences between them of over 0.2 eV (0.61 on average) were 25% off, and 100% had the right sign. So rev-vdW-DF2 missed our pass mark (0.2 eV and 25%, with differences under 50% off and 85% right in sign). Trends between faces are barely tested. No measured case had a halogen, a precursor or a large ligand, or was on Mo or a compound."], "members": [{"member": "C49-TiSi₂(021)", "rev-vdW-DF2": 0.28, "r²SCAN+rVV10": 0.43, "optB88-vdW": 0.21, "RPBE": 1.82}, {"member": "C54-TiSi₂(111)", "rev-vdW-DF2": 0.47, "r²SCAN+rVV10": 0.71, "optB88-vdW": 0.41, "RPBE": 2.01}, {"member": "C54-TiSi₂(131)", "rev-vdW-DF2": -0.76, "r²SCAN+rVV10": -0.7, "optB88-vdW": -0.79, "RPBE": 0.94}, {"member": "Ti₅Si₃(0001)", "note": "It has no spin in r²SCAN+rVV10, which would make the slab a stronger magnet. Its energy includes rev-vdW-DF2's change with spin less the clean slab's, of -0.01 eV. It had the program's warning on its electronic state: unconfirmed state.", "rev-vdW-DF2": -1.2, "r²SCAN+rVV10": -1.1, "optB88-vdW": -1.24, "RPBE": 0.6}], "agreement": {"margin": 0.05, "all methods but RPBE": {"on_each_member's_sign": {"agree": 4, "disagree": 0}, "on_each_pair's_order": {"agree": 6, "disagree": 0}}, "all methods": {"on_each_member's_sign": {"agree": 2, "disagree": 2}, "on_each_pair's_order": {"agree": 6, "disagree": 0}}, "r²SCAN+rVV10 against rev-vdW-DF2": {"on_each_member's_sign": {"agree": 4, "disagree": 0}, "on_each_pair's_order": {"agree": 6, "disagree": 0}, "mean_difference": 0.137, "mean_absolute_difference_as_percent_of_the_mean_size": 20.3, "mean_absolute_difference_in_changes_between_members_as_percent_of_their_mean_size": 9.8}, "optB88-vdW against rev-vdW-DF2": {"on_each_member's_sign": {"agree": 4, "disagree": 0}, "on_each_pair's_order": {"agree": 6, "disagree": 0}, "mean_difference": -0.05, "mean_absolute_difference_as_percent_of_the_mean_size": 7.4, "mean_absolute_difference_in_changes_between_members_as_percent_of_their_mean_size": 2.3}, "RPBE against rev-vdW-DF2": {"on_each_member's_sign": {"agree": 2, "disagree": 2}, "on_each_pair's_order": {"agree": 6, "disagree": 0}, "mean_difference": 1.65, "mean_absolute_difference_as_percent_of_the_mean_size": 242.8, "mean_absolute_difference_in_changes_between_members_as_percent_of_their_mean_size": 15.5}}}]}